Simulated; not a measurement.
{"formula": "AgCd(SO4)2", "space_group": "C2/m", "property": "effective masses", "method": {"name": "r²SCAN without spin–orbit coupling or phonons, as the bare bands' conductivity masses, averaged over each edge's carriers at 300 K", "program": "The DFT code and BoltzTraP2 26.3.1"}, "notes": ["A carrier's mass is the harmonic mean over directions.", "The distance to the next band is the least at one k-point, among the states within 0.1 eV of the edge.", "The masses are averaged over magnetic domains.", "The moments are held in their order, which a real crystal may have lost at 300 K. Another order, even of nearly the same energy, can halve or double a heavy mass.", "The remaining notes are on the crystal's structure and ground state.", "r²SCAN can choose the wrong magnetic order, or give one to a crystal that really has none."], "caution": "Some of these results are doubtful; see the notes after them.", "values": {"electron_mass_mₑ": 4.3, "electron_masses_by_direction_mₑ": {"normal to the bc plane": 2.8, "along b": 3.4, "along c": 27}, "electron_density_of_states_mass_mₑ": 6.1, "effective_density_of_conduction_states_at_300_K_per_cm3": 3.7e+20, "distance_to_the_next_conduction_band_of_its_spin_eV": 3.76, "hole_mass_mₑ": 1.8, "hole_masses_by_direction_mₑ": {"along b": 1.4, "at 2° from a": 2.0, "at 2° from the normal to the ab plane": 2.1}, "hole_density_of_states_mass_mₑ": 1.8, "effective_density_of_valence_states_at_300_K_per_cm3": 6e+19, "distance_to_the_next_valence_band_of_its_spin_eV": 0.04}, "structure": {"cell": {"a": 8.212, "b": 5.423, "c": 7.183, "beta": 94.28}, "sites": [["Ag", "2a", 0, 0, 0], ["Cd", "2c", 0, 0, 0.5], ["S", "4i", 0.3536, 0, 0.2522], ["O", "4i", 0.2541, 0, 0.0714], ["O", "4i", 0.2576, 0, 0.4153], ["O", "8j", 0.0403, 0.2764, 0.7429]], "relaxed_in": "r²SCAN", "starting_structure": "a calculated one, made by putting other elements into a structure from the Materials Project or the Crystallography Open Database and relaxing it with the learned potential PET-OMat"}, "ground_state": {"method": "r²SCAN", "program": "dft", "energy_above_hull_meV_per_atom": 12, "magnetic_order": "antiferromagnetic"}, "notes_on_the_results": {"notes": ["The gap of these bands, 0.28 eV, is well under HSE06's, 1.50, so their edges may be other states than the real ones, or have other shapes.", "The magnetic cell is twice as large as the crystal's primitive cell. That folds the bands, so the next band can be the same one, brought from another wavevector.", "The remaining notes are on the crystal's structure and ground state.", "Without a U, the gap in r²SCAN of a compound with moments on an open d shell can be several times too narrow."], "on_the_method": {"known_error": "We have no test on magnets or on bands as narrow as its electrons', whose masses depend strongly on the functional, and whose real carriers often hop as small polarons."}}, "run_times": {"this_property": ["r²SCAN single point with band energies, 6 runs (24 atoms, 294 k-points, spin-polarised): from 1.8 min (bands at 1 k-point) to 3.6 min (bands at 320 k-points) on 16 vCPUs (Intel Xeon), summing to 16 min.", "BoltzTraP2, band interpolation and Boltzmann transport (24 atoms, 6 bands, 610 irreducible k-points): 9 s on 4 vCPUs (AMD EPYC).", "Together these used 4.3 vCPU-hours."]}}